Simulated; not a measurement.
{"formula": "MgAg6Sb", "space_group": "P4/mmm", "property": "orbital make-up of the electronic states", "method": {"name": "r²SCAN, with Löwdin's projections of the states", "program": "our DFT code", "known_error": "In our tests on 61 crystals, our DFT code and VASP agreed within 0.05 eV on a centre and 1 point on a share nine times in ten, but another choice of orbitals often changes a share by 10 to 60% of itself, and typically moves a centre by 0.1 eV, or by 0.3 for an early metal's d and 0.7 for a metal's p."}, "notes": ["Our DFT code projects the states on free atoms' orbitals, made orthogonal by Löwdin's method, and our own script averages over energy, so counts and shares are approximate.", "A shell's centre is the mean energy of the middle 80% of its filled states, over all its element's atoms, and its marks are the means around their 10% and 90% points. Its count includes its share of the bonds, so a formally empty shell has one too.", "Energies are from the Fermi level, and states are counted down to −12 eV, or −17 for Sb 5s and Sb 5p. A shell may have gaps between its marks, so its centre is a mean and needn't be a level. Weight in a distant band can pull a mark far out, and the centre too.", "Densities of states are of both spins, and are converged to about 5%, except beside narrow peaks and in dips. Those at the Fermi level are averaged over about 0.1 eV, so beside a steep edge they take in its tail.", "These states are calculated without spin–orbit coupling, which would split Sb 5p."], "caution": "Some of these results are doubtful; see the notes after them.", "values": {"filled_shells": {"Ag 4d": {"electrons_per_atom": 9.9, "centre_eV": -5.01, "lower_mark_eV": -6.1, "upper_mark_eV": -3.8}, "Sb 5s": {"electrons_per_atom": 1.8, "centre_eV": -9.44, "lower_mark_eV": -11.0, "upper_mark_eV": -2.6}, "Sb 5p": {"electrons_per_atom": 4.0, "centre_eV": -3.51, "lower_mark_eV": -6.6, "upper_mark_eV": -0.6}}, "states_at_the_fermi_level_per_eV_per_atom": 0.32, "mean_states_per_eV_per_atom_in_ranges_from_the_fermi_level": {"−1.5 to 0 eV": 0.3, "−0.3 to 0 eV": 0.36, "0 to 0.3 eV": 0.26, "0 to 1.5 eV": 0.25}, "shares_at_the_fermi_level_percent": {"Sb 5p": 24, "Ag 4d": 11, "Sb 5s": 3, "the rest": 62}, "states_at_the_fermi_level_per_eV_per_atom_of_its_element": {"Ag 4d": 0.047, "Sb 5s": 0.075, "Sb 5p": 0.6}}, "structure": {"cell": {"a": 5.898, "c": 4.239}, "sites": [["Mg", "1a", 0, 0, 0], ["Ag", "2f", 0, 0.5, 0], ["Ag", "4k", 0.2426, 0.2426, 0.5], ["Sb", "1c", 0.5, 0.5, 0]], "relaxed_in": "r²SCAN", "starting_structure": "a calculated one from the Alexandria database"}, "ground_state": {"method": "r²SCAN", "program": "our DFT code", "energy_above_hull_meV_per_atom": 85, "magnetic_order": "none"}, "notes_on_the_results": {"notes": ["Within 1.5 eV of the Fermi level the density of states, per eV and atom and averaged over about 0.1 eV, is highest (0.36) at −0.15 eV. Within 1.5 eV of the Fermi level it is lowest (0.21) at +0.35 eV.", "The rest of the states lies in shells that aren't named, such as most elements' outer s, or in no orbital, as between the atoms. At the Fermi level it is so large that the named shells are a poor description. Most metals' empty p shells aren't projected on, so their neighbours' counts and shares take in part of that weight."]}, "run_times": {"this_property": ["Our DFT code, r²SCAN single point with density of states (8 atoms, 324 k-points, 1,936-point k-mesh for the density of states): 17 s on 16 vCPUs (AMD EPYC)."]}}